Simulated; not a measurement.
{"formula": "Cs3ThPu2Se6", "space_group": "C2/m", "property": "plasma frequency and Fermi velocity", "method": {"name": "r²SCAN+rVV10", "program": "The DFT code and BoltzTraP2 26.3.1", "known_error": "In our tests on 28 metals, its plasma frequencies missed the measured ones by 13% in the median and were mostly too high, most of all in the magnets Fe and FeSn, at 1.7 and 2.6 times the measured."}, "notes": ["BoltzTraP2 interpolated the bands from 1080 irreducible k-points. The sums over the Fermi surface are at 300 K, without spin–orbit coupling. The plasma frequency is Drude's, unscreened. All electrons are taken to have one mean free path λ, which isn't calculated. Correlations that make electrons heavier are left out.", "In reality an actinide's 5f bands are much changed by spin–orbit coupling and by correlation, which are left out, so these figures are only a rough guide wherever those bands reach the Fermi level.", "These are the figures of the magnetic order that is given, and can change much with that order.", "The remaining notes are on the crystal's structure and ground state.", "A partly filled 5f shell has several states in r²SCAN, and a calculation can end in one that is up to 0.1 eV per atom above the lowest, with another gap and another ranking of the magnetic orders. In our tests, r²SCAN's volumes for metals with moments on plutonium ran from 6% too small to 10% too large.", "The ground state's moments on plutonium are the spins alone, without the orbital moments that spin–orbit coupling brings. The real moments on plutonium, and their order, may be quite different, and in many such metals they vanish.", "r²SCAN+rVV10 can give a metal moments that are too large, or that the real one lacks, and can choose the wrong order."], "caution": "The crystal's structure or ground state is in some doubt; see the notes after the results.", "values": {"plasma_frequency_eV": 0.52, "rms_fermi_velocity_1e5_m_per_s": 0.63, "resistivity_times_mean_free_path_1e-16_ohm_m2": 133, "lowest_plasma_frequency_eV": 0.31, "highest_plasma_frequency_eV": 0.65, "resistivity_times_mean_free_path_along_best_axis_1e-16_ohm_m2": 79.0, "resistivity_times_mean_free_path_along_worst_axis_1e-16_ohm_m2": 490, "spin_polarisation_of_current_percent": 100}, "structure": {"cell": {"a": 7.532, "b": 13.104, "c": 8.688, "beta": 106.89}, "sites": [["Cs", "2a", 0, 0, 0], ["Cs", "4g", 0, 0.331, 0], ["Th", "2d", 0, 0.5, 0.5], ["Pu", "4h", 0, 0.1665, 0.5], ["Se", "4i", 0.2356, 0, 0.6912], ["Se", "8j", 0.2268, 0.3365, 0.6905]], "relaxed_in": "r²SCAN+rVV10", "starting_structure": "a calculated one from the Alexandria database"}, "ground_state": {"method": "r²SCAN+rVV10", "program": "dft", "energy_above_hull_meV_per_atom": 0, "magnetic_order": "ferromagnetic", "kind_of_order_is_decided_in_this_method": false}, "notes_on_the_results": {"notes": ["The plasma frequency is 0.65 eV at 4° from a, 0.55 along b and 0.31 at 4° from the normal to the ab plane, with a root mean square of 0.52.", "The resistivity times λ is 79.0 × 10⁻¹⁶ Ω m² at 2° from a, 128 along b and 490 at 2° from the normal to the ab plane, with a harmonic mean of 133.", "The mean plasma frequency is 0.52 eV for the majority spin and 0.01 eV for the minority spin, which add in squares. In these sums the two spins have 0.90 and 0.00 states per eV and atom. With one relaxation time, the current's spin polarisation is 100%, in favour of the majority spin.", "The remaining notes are on the crystal's structure and ground state.", "The magnetic order is undecided, since the states that were compared may fill their orbitals differently.", "The ground state's Fermi level lies about 0.1 eV above a gap of about 0.3 eV, with 1 electron between them for every 12 atoms. DFT can miss strong correlation in the 5f bands of plutonium, so the real states at the Fermi level may be quite different."]}, "run_times": {"this_property": ["r²SCAN+rVV10 single point with band energies, 8 runs (12 atoms, 240 k-points, spin-polarised): from 16 min (bands at 320 k-points) to 27 min (bands at 540 k-points) on 16 vCPUs (Intel Xeon), summing to 3.1 h.", "BoltzTraP2, band interpolation and Boltzmann transport, 4 runs (12 atoms, 10 bands): from 2 s (160 irreducible k-points) to 6 s (1,080 irreducible k-points) on 4 vCPUs, summing to 14 s.", "Together these used 50 vCPU-hours."]}}